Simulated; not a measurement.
{"formula": "Ag2FeSnSe4", "space_group": "Pmn2_1", "property": "surface energy and band edges", "of": {"face": "(0 1 0)", "termination": "2 Se, with 2 Ag at 0.11 Å beneath it as cut"}, "method": {"name": "r²SCAN+rVV10 on a slab, with HSE06 for the band edges that are marked so", "program": "dft", "known_error": "Magnets with a gap are untested, and on ten faces of other crystals ionisation energies were on average 0.8 eV too low in r²SCAN and 0.4 eV off in HSE06, and up to 1.7 and 1.1 too low."}, "notes": ["Those differ slightly, which adds to the error of any difference between the runs, and can by itself fail a check.", "The slab was started in the crystal's magnetic order, and no other was tried at the face.", "The moments are sizes, for each element's outermost atoms, however deep those lie. Each is within a sphere whose radius is about 0.4 of its atom's shortest bond, so a change in that bond at the face changes the value by that alone.", "The cut breaks 7.1 Ag–Se (2.65 Å) bonds per nm², for the two new faces together.", "The slab's atoms weren't shaken in DFT, so any distortion that orders the orbitals at the face may have been missed. In our tests with a U on six faces whose ions have a choice of orbitals, shaking lowered two surface energies, by 12 and 23%.", "The slab is bare and stoichiometric. A learned potential (PET-OMat) chose its cut and starting positions, from which r²SCAN+rVV10 relaxed it, with its middle held. A reconstruction may have been missed.", "The values leave out spin–orbit coupling.", "The remaining notes are on the crystal's structure and ground state.", "r²SCAN+rVV10 can choose the wrong magnetic order, or give one to a crystal that really has none."], "caution": "The crystal's structure or ground state is in some doubt; see the notes after the results.", "values": {"surface_energy_J_per_m2": 0.28, "ionisation_energy_eV": 5.06, "electron_affinity_eV": 4.82, "ionisation_energy_hse06_eV": 5.61, "electron_affinity_hse06_eV": 4.66, "gap_at_face_eV": 0.25, "tensile_surface_stress_averaged_over_directions_N_per_m": 0.3, "outer_atoms_move_out_from_slab_middle_A": {"Se": 0.15}, "moment_within_spheres_of_topmost_atoms_μB": {"Fe": 3.34}, "their_moment_within_spheres_in_the_crystal_μB": {"Fe": 3.31}}, "structure": {"cell": {"a": 8.157, "b": 7.322, "c": 6.925}, "sites": [["Ag", "4b", 0.2475, 0.1789, 0], ["Fe", "2a", 0, 0.3353, 0.4763], ["Sn", "2a", 0, 0.6601, 0.9833], ["Se", "2a", 0, 0.3426, 0.8276], ["Se", "2a", 0, 0.6421, 0.3548], ["Se", "4b", 0.2411, 0.1638, 0.3758]], "relaxed_in": "r²SCAN+rVV10", "starting_structure": "a calculated one from the Materials Cloud three-dimensional crystals database, as copied in the data set Massive Atomic Diversity", "slab": {"atoms": 64, "thickness_A": 29.3, "surface_cell": {"a": 6.92, "b": 8.16, "gamma": 90.0}}}, "ground_state": {"method": "r²SCAN+rVV10", "program": "dft", "energy_above_hull_meV_per_atom": 46, "magnetic_order": "antiferromagnetic"}, "notes_on_the_results": {"notes": ["The remaining notes are on the crystal's structure and ground state.", "Calculated moments can open a gap as narrow as this crystal's in one that is really a metal, as r²SCAN's do in TaSe₂, though a real gap may also be wider."]}, "run_times": {"this_property": ["The learned potential PET-OMat, first guess at the structure, which DFT may not use (32 atoms): 11 s on 4 vCPUs (AMD EPYC).", "The learned potential PET-OMat, screening and relaxations of candidate slabs, 3 runs (at most 96 atoms): from 48 s (1 face) to 4.3 min (10 faces) on 16 vCPUs, summing to 6.6 min.", "r²SCAN+rVV10 relaxation in a fixed cell, 8 runs (spin-polarised, cell with vacuum): from 91 s (32 atoms, 12 k-points, 6 steps) to 7.8 min (96 atoms, 8 k-points, 7 steps) on 16 vCPUs (AMD EPYC), summing to 41 min.", "r²SCAN+rVV10 relaxation in a fixed cell (96 atoms, 18 k-points, spin-polarised, cell with vacuum, 6 steps): 8.8 min on 32 vCPUs (AMD EPYC).", "r²SCAN+rVV10 single point, 12 runs (spin-polarised, cell with vacuum): from 30 s (32 atoms, 6 k-points) to 15 min (96 atoms, 32 k-points) on 16 vCPUs (AMD EPYC), summing to 53 min.", "r²SCAN+rVV10 single point, 2 runs (32 atoms, spin-polarised): 76 s (60 k-points) and 2.2 min (256 k-points) on 16 vCPUs (AMD EPYC).", "r²SCAN+rVV10 single point (32 atoms, 70 k-points, spin-polarised): 5.1 min on 4 vCPUs (Intel Xeon Platinum 8488C).", "r²SCAN+rVV10 single point with band energies, 5 runs (spin-polarised): from 17 s (32 atoms, 8 k-points, bands at 1 k-point) to 14 min (96 atoms, 10 k-points, bands at 10 k-points, cell with vacuum) on 16 vCPUs (AMD EPYC), summing to 30 min.", "HSE06 single point with band energies, 2 runs (32 atoms, 8 k-points, spin-polarised): 2.4 min (bands at 2 k-points) and 6.4 min (bands at 4 k-points) on 32 vCPUs (AMD EPYC).", "PBEsol+U single point, 2 runs (32 atoms, 4 k-points, spin-polarised): 19 to 40 s each on 4 vCPUs.", "PBEsol+U search for the lowest filling of the orbitals (32 atoms, 4 k-points, spin-polarised, light settings): 64 s on 16 vCPUs (AMD EPYC).", "HSE06 single point with band energies (32 atoms, 8 k-points, bands at 2 k-points, spin-polarised): 12 min on 32 vCPUs (AMD EPYC).", "HSE06 single point, 2 runs (spin-polarised, cell with vacuum): 4.4 min (32 atoms, 6 k-points) and 15 min (64 atoms, 3 k-points) on 16 vCPUs (AMD EPYC).", "HSE06 single point, 2 runs (64 atoms, spin-polarised, cell with vacuum): 9.6 min (3 k-points) and 23 min (6 k-points) on 32 vCPUs (Intel Xeon).", "Together these used 75 vCPU-hours.", "These runs were for 4 cuts of its faces together."]}}